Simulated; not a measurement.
{"material": "amorphous Ge₂₂Sb₁₈Te₄₅Se₁₅", "family": "selector and phase-change alloys", "design": {"base": "Te", "second": "Sb", "second_percent": 18, "third": "Ge", "third_percent": 22, "fourth": "Se", "fourth_percent": 15}, "nominal_atomic_percent": {"Ge": 22.0, "Sb": 18.0, "Se": 15.0, "Te": 45.0}, "method": "One cell of this glass, which learned potentials quenched from the melt and DFT then relaxed. One cell's values scatter about the glass's. The melts were cooled under a load, which was chosen to bring six trial glasses near their measured densities. So fast a quench leaves more disorder than a real glass has, and the composition may really crystallise or unmix. VASP then calculated the cells in r²SCAN+rVV10 at one k-point, without spin. A cell counts as relaxed if no force is over 0.15 eV/Å. A learned potential proposes how the ions follow a strain or a field, and directions in which it slides are pinned. That can leave one cell's modulus a fifth too high. The moduli are Voigt's averages, an upper bound. Neighbours are counted within 0.4 Å of the sum of their covalent radii but not across four-membered rings, and their means are over the atoms. The mean bond length averages each kind of bond's median. The formation energy is from the elements' crystals and molecules, whose runs had their own cutoff and k-meshes, with no correction. The electrons' responses are plain r²SCAN's. The spectrum is of independent electrons on a finer mesh, with the empty bands raised by HSE06's shift. Tauc's line is fitted where α is 100,000 to 400,000 per cm. The index is at 1550 nm, from that spectrum alone. The index leaves out the defects' absorption, below the Tauc gap or under 0.25 eV in r²SCAN. A nearly gapless cell's index can be a fifth from the others'.", "check_against_measurements": {"summary": "Against measurements on chalcogenide films and glasses, this method's mean error, and its root-mean-square error in a change, were: density 3% low and 4% (32 cases, and 1 with no value); Young's modulus 14% low and 20% (32 cases); index 7% high and 11% (18 cases); dielectric constant κ 4% high and 24% (8 cases, and 2 with no value); Tauc gap 22% low and 29% (27 cases). Over amorphous materials of all sorts, they were 1% high and 2% for 50 bond lengths, and 1% high and 13% for 53 coordination numbers. Between like materials the Tauc gap did no better than predicting no change. There were too few cases to judge dielectric constant κ. No formation energy or thermal conductivity was compared.", "properties": {"density": {"bar": "met", "least_change_taken_as_resolved": "10%"}, "Young's modulus": {"bar": "missed, with an error in a change of 20%, against a bar of 13% and 44% for predicting no change", "least_change_taken_as_resolved": "22%"}, "refractive index": {"bar": "missed, with an error in a change of 11%, against a bar of 3.5% and 22% for predicting no change", "least_change_taken_as_resolved": "13%"}, "mean bond length": {"bar": "missed, with an error in a change of 2.7% among films, against a bar of 2% and 22% for predicting no change", "least_change_taken_as_resolved": "4%"}, "mean coordination number": {"bar": "missed, with an error in a change of 13% (15% among films), against a bar of 10% and 69% for predicting no change", "least_change_taken_as_resolved": "17%"}}, "failed": {"Tauc gap, between like materials": "an error in a change of 29%, against a bar of 9% and 24% for predicting no change"}}, "atoms_in_the_cell": {"Ge": 22, "Sb": 18, "Se": 15, "Te": 45}, "density_g_per_cm3": 5.396, "youngs_modulus_gpa": 20.803, "mean_coordination": 2.68, "mean_bond_length_angstrom": 2.7, "formation_energy_ev_per_atom": -0.029, "bulk_modulus_gpa": 15.538, "shear_modulus_gpa": 8.146, "failures": [], "structure_from_the_learned_potential": {"cubic_cell_side_angstrom": 14.76, "positions_angstrom": {"Ge": [[8.467, 5.535, 0.961], [5.996, 3.718, 14.262], [14.723, 6.092, 1.301], [9.276, 3.237, 11.09], [0.732, 8.302, 7.44], [5.817, 0.223, 13.854], [6.272, 9.734, 4.276], [11.214, 11.088, 14.622], [13.326, 14.163, 13.913], [5.788, 1.939, 9.659], [10.713, 2.966, 8.997], [13.203, 7.826, 10.506], [0.133, 12.953, 5.574], [5.258, 12.018, 9.73], [0.887, 8.334, 12.699], [2.402, 6.67, 4.859], [1.284, 4.242, 7.363], [13.621, 10.625, 0.351], [13.71, 1.41, 10.359], [6.07, 12.771, 2.456], [8.931, 7.51, 5.032], [8.524, 5.344, 8.025]], "Sb": [[3.156, 0.064, 7.445], [8.472, 1.622, 1.633], [2.421, 10.391, 6.924], [11.991, 9.932, 4.963], [11.504, 14.062, 3.125], [11.489, 3.714, 3.012], [2.161, 0.56, 12.818], [5.302, 7.712, 9.727], [10.737, 7.612, 1.76], [8.801, 9.638, 10.327], [3.614, 4.731, 1.839], [5.533, 9.888, 12.965], [2.277, 13.698, 2.035], [13.424, 4.143, 6.668], [12.347, 11.413, 9.419], [7.672, 14.489, 7.37], [2.194, 4.686, 14.015], [13.226, 2.163, 13.917]], "Se": [[11.846, 9.793, 11.34], [0.148, 7.134, 5.421], [7.796, 8.155, 3.052], [7.028, 9.121, 8.424], [9.803, 3.704, 6.907], [0.497, 9.288, 10.543], [8.359, 3.678, 13.977], [6.714, 7.788, 11.936], [11.266, 1.498, 1.318], [11.636, 1.583, 11.915], [9.823, 11.741, 8.934], [4.489, 14.316, 3.355], [0.321, 2.705, 12.069], [12.942, 3.928, 9.255], [13.938, 12.904, 1.218]], "Te": [[1.279, 10.349, 14.273], [13.478, 8.619, 2.124], [11.626, 5.167, 0.559], [10.29, 5.769, 11.615], [2.012, 2.267, 8.932], [3.855, 13.164, 14.064], [1.426, 1.355, 0.701], [11.299, 6.521, 4.55], [1.107, 10.853, 4.405], [12.226, 12.684, 5.821], [8.357, 4.059, 3.166], [3.085, 4.239, 5.47], [0.798, 13.029, 8.069], [7.613, 13.521, 0.472], [5.787, 1.808, 6.915], [10.334, 11.45, 2.348], [10.982, 13.211, 13.138], [0.107, 13.52, 11.916], [9.505, 9.657, 6.389], [4.826, 10.477, 2.058], [5.888, 12.25, 7.235], [7.647, 12.136, 4.416], [1.418, 6.323, 9.028], [7.322, 9.728, 0.394], [7.044, 6.111, 6.099], [13.632, 6.779, 12.965], [3.159, 7.114, 12.886], [3.929, 14.241, 10.156], [3.593, 10.042, 10.156], [7.01, 4.522, 9.94], [5.35, 1.914, 1.273], [4.271, 3.406, 12.351], [11.283, 0.546, 8.195], [0.919, 0.326, 4.325], [14.456, 4.171, 3.196], [5.745, 6.103, 0.556], [9.881, 8.958, 13.85], [2.417, 7.294, 2.308], [9.152, 0.468, 4.213], [4.131, 8.251, 6.036], [8.03, 0.423, 10.088], [12.984, 1.353, 6.113], [10.249, 7.032, 9.158], [7.085, 11.903, 11.637], [12.944, 9.082, 7.634]]}}, "structure_relaxed_by_dft": {"cubic_cell_side_angstrom": 14.885, "positions_angstrom": {"Ge": [[8.38, 5.522, 0.735], [5.876, 3.72, 14.436], [14.674, 6.423, 1.219], [9.448, 3.277, 11.27], [0.794, 8.334, 7.481], [5.75, 0.211, 13.994], [6.439, 9.77, 4.366], [11.22, 11.274, 14.716], [13.37, 14.196, 14.026], [6.012, 1.97, 9.765], [10.915, 3.033, 9.18], [13.372, 7.994, 10.612], [0.132, 13.026, 5.673], [5.388, 12.174, 9.755], [0.974, 8.437, 12.766], [2.32, 6.643, 4.728], [1.394, 4.24, 7.386], [13.651, 10.719, 0.231], [13.87, 1.198, 10.464], [6.066, 12.843, 2.516], [9.037, 7.536, 5.066], [8.694, 5.439, 8.218]], "Sb": [[3.4, 0.039, 7.564], [8.375, 1.675, 1.735], [2.521, 10.397, 6.892], [12.321, 10.071, 5.184], [11.511, 14.454, 3.072], [11.391, 3.857, 3.078], [2.174, 0.418, 13.048], [5.443, 7.923, 9.749], [10.832, 7.858, 1.889], [8.941, 9.756, 10.514], [3.139, 4.559, 1.522], [5.598, 10.082, 13.039], [2.213, 13.7, 2.164], [13.592, 4.142, 6.877], [12.469, 11.429, 9.45], [7.95, 14.576, 7.444], [2.143, 4.879, 13.612], [13.297, 2.071, 13.981]], "Se": [[11.991, 9.926, 11.472], [0.135, 7.145, 5.483], [7.864, 8.081, 3.076], [7.243, 9.329, 8.538], [10.0, 3.815, 7.099], [0.549, 9.408, 10.638], [8.226, 3.503, 14.091], [6.795, 7.977, 12.012], [11.072, 1.429, 1.156], [11.782, 1.456, 11.948], [9.968, 11.753, 8.957], [4.443, 14.328, 3.453], [0.324, 2.548, 12.258], [13.174, 3.932, 9.442], [13.979, 12.972, 1.193]], "Te": [[1.273, 10.385, 14.446], [13.553, 8.847, 2.191], [11.352, 5.345, 0.592], [10.462, 5.768, 11.891], [2.276, 2.352, 8.992], [3.867, 13.177, 14.222], [1.374, 1.203, 0.791], [11.389, 6.458, 4.586], [1.039, 10.885, 4.48], [12.359, 12.806, 5.934], [8.346, 4.24, 3.102], [2.999, 4.191, 5.297], [0.976, 13.091, 8.114], [7.551, 13.685, 0.534], [6.064, 1.794, 7.037], [10.368, 11.813, 2.26], [11.027, 13.331, 13.133], [0.068, 13.562, 12.034], [9.703, 9.72, 6.34], [4.902, 10.477, 2.153], [5.997, 12.427, 7.22], [7.776, 12.216, 4.363], [1.602, 6.364, 9.015], [7.281, 9.784, 0.409], [7.182, 6.235, 6.307], [13.864, 6.805, 13.006], [3.326, 7.346, 12.924], [4.05, 14.382, 10.286], [3.7, 10.203, 10.165], [7.21, 4.534, 10.124], [5.184, 1.912, 1.287], [4.259, 3.441, 12.389], [11.447, 0.572, 8.4], [0.831, 0.242, 4.339], [14.346, 4.522, 3.077], [5.494, 5.991, 0.765], [9.95, 9.063, 14.045], [2.284, 7.28, 2.15], [9.281, 0.771, 4.359], [4.074, 8.216, 5.839], [8.242, 0.384, 10.175], [13.201, 1.366, 6.33], [10.422, 7.093, 9.429], [7.2, 12.071, 11.71], [13.045, 8.915, 7.782]]}}, "run_times": ["melt and quench on a learned NEP in LAMMPS, and an anneal on PET-MAD-S 1.6, 6 runs (100 atoms): 1,280 to 2,227 s each on 4 vCPUs (AMD EPYC).", "r²SCAN+rVV10 relaxation in VASP, 6 runs (100 atoms): 557 to 1,733 s each on 16 vCPUs (AMD EPYC, Intel Xeon).", "r²SCAN response to a field in VASP, with no result: 8,924 s on 16 vCPUs (AMD EPYC).", "r²SCAN+rVV10 elastic constants in VASP, 6 runs (100 atoms): 890 to 1,281 s each on 16 vCPUs (AMD EPYC, Intel Xeon).", "HSE06 levels in VASP, 4 runs (100 atoms): 193 to 307 s each on 16 vCPUs (AMD EPYC).", "r²SCAN optical spectrum in VASP, 4 runs (100 atoms): 513 to 798 s each on 16 vCPUs (AMD EPYC, Intel Xeon).", "r²SCAN response to a field in VASP, 3 runs (100 atoms): 2,043 to 5,629 s each on 16 vCPUs (AMD EPYC, Intel Xeon).", "r²SCAN+rVV10 force constants in VASP, 3 runs (100 atoms): 507 to 828 s each on 16 vCPUs (AMD EPYC, Intel Xeon)."]}